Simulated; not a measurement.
{"formula": "MnAu4", "space_group": "I4/m", "property": "surface energy and work function", "of": {"face": "(1 0 1)", "termination": "Au, with Au at 0.66 Å and Mn at 1.36 Å beneath it as cut"}, "method": {"name": "r²SCAN on a slab", "program": "dft", "known_error": "In our r²SCAN tests on four faces of Fe and Ni, work functions were 0.25 to 1.0 eV too low, and Fe's mean surface energy matched measurement; other magnets' are untested."}, "notes": ["The slab was started in the crystal's magnetic order, and no other was tried at the face.", "The surface stress is rough: in our test on one face of a metal, it went from 0.8 to 1.9 N/m with the mesh and the thickness.", "The moments are sizes, for each element's outermost atoms, however deep those lie. Each is within a sphere whose radius is about 0.4 of its atom's shortest bond, so a change in that bond at the face changes the value by that alone.", "The cut breaks 36.1 Au–Au (2.85 to 2.98 Å) and 16.0 Mn–Au (2.86 Å) bonds per nm², for the two new faces together.", "The slab is bare and stoichiometric. A learned potential (PET-OMat) chose its cut and starting positions, from which r²SCAN relaxed it. A reconstruction may have been missed, and no other thickness was tried.", "The values leave out spin–orbit coupling.", "The remaining notes are on the crystal's structure and ground state.", "r²SCAN can give a metal moments that are too large, or that the real one lacks, and can choose the wrong order."], "structure": {"cell": {"a": 6.517, "c": 4.015}, "sites": [["Mn", "2a", 0, 0, 0], ["Au", "8h", 0.2044, 0.3982, 0]], "relaxed_in": "r²SCAN", "starting_structure": "a calculated one from the Materials Project", "slab": {"atoms": 20, "thickness_A": 13.7, "surface_cell": {"a": 5.03, "b": 5.03, "gamma": 80.8}}}, "values": {"surface_energy_J_per_m2": 1.28, "work_function_eV": 4.82, "tensile_surface_stress_averaged_over_directions_N_per_m": 1.3, "outer_atoms_move_out_from_slab_middle_A": {"Au": -0.14}, "moment_within_spheres_of_topmost_atoms_μB": {"Mn": 4.35}, "their_moment_within_spheres_in_the_crystal_μB": {"Mn": 4.29}}, "ground_state": {"method": "r²SCAN", "program": "dft", "energy_above_hull_meV_per_atom": 0, "magnetic_order": "ferromagnetic"}, "notes_on_the_results": {"notes": ["Another cut of this face gives 1.21 J/m², as the mean of its two sides.", "Another cut of this face gives 1.25 J/m², as the mean of its two sides."]}, "run_times": {"this_property": ["The learned potential PET-OMat, first guess at the structure, which DFT may not use (5 atoms): 7 s on 4 vCPUs (AMD EPYC).", "The learned potential PET-OMat, screening and relaxations of candidate slabs, 3 runs (at most 96 atoms): from 26 s (1 face) to 89 s (15 faces) on 16 vCPUs, summing to 2.6 min.", "r²SCAN relaxation in a fixed cell, 5 runs (spin-polarised, cell with vacuum, 4 steps): from 30 s (15 atoms, 81 k-points) to 4.6 min (20 atoms, 64 k-points) on 16 vCPUs (AMD EPYC), summing to 9.7 min.", "r²SCAN single point, 8 runs (spin-polarised): from 43 s (5 atoms, 2,464 k-points) to 2.5 min (20 atoms, 121 k-points, cell with vacuum) on 16 vCPUs (AMD EPYC), summing to 12 min.", "Together these used 6.4 vCPU-hours.", "These runs were for 5 cuts of its faces together."]}}